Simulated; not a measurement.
{"material": "amorphous SiO₂/largely crystalline HfO₂ with an oxide layer of 50% Ba and 50% Mg", "family": "dipole layers between amorphous silica and largely crystalline hafnia", "design": {"dopant": "Ba", "codopant": "Mg", "share": 50}, "added_cations_1e14_per_cm2": {"Ba": 3.63, "Mg": 3.63}, "method": "Learned potentials made this structure. NEP89 quenched the two films, and PET-MAD relaxed them, and then, with every mass set to 25 u, melted the middle of the stack at 5000 K, held it at 3200 K for 4.5 ps, cooled it to 1400 K in 9 ps and then to 100 K, and relaxed it. r²SCAN at 500 eV (PAW, Γ point, dipole correction) then relaxed it for up to 12 steps, towards 0.12 eV/Å. Atoms tagged 0 stayed where the potentials put them, and those tagged 2 moved as one body. The undoped stacks' and crystalline oxides' values were calculated beforehand in the DFT code, with the same PAW files. A threshold shift is the vacuum step of a blank, which is the same stack with a layer of HfO₂, less this stack's.", "check_against_measurements": "This method missed its check: for six elements, differences between mean shifts were 0.32 V off, where 0.25 was allowed and predicting no change gives 0.44. That supports a large change's direction, and not its size. The other quantities are unchecked. No measured shift was compared for Ba.", "limits": "There is no silicon channel, gate metal or fixed charge, and the layer was put at the interface by hand. The potentials have no explicit long-range electrostatics. PET-MAD's energies favour large dipoles more than r²SCAN's do, so it probably exaggerates differences between layers. The slab's free faces can set its gap. The melt's height is fixed by an assumed volume for each oxide, which the added thickness mostly repeats.", "note": "This is one small glass. Its step scatters from glass to glass by 0.6 to 1.2 V, depending on the layer, so only the mean of many is a prediction. A state's shares are as the DFT code divides it among the atoms, and another division would give other shares.", "zero_of_the_shifts": "The blank only adds HfO₂ to HfO₂, which should shift nothing, yet its vacuum step lies 0.26 ± 0.05 V from that of the stack with no layer, for an unknown cause. So the zero of these shifts is unsure by about that much, and those from the blank were mostly more negative than the measured ones.", "threshold_shift_of_all_cells_V": {"mean": -0.983, "standard_error": 0.074, "cells": 128, "mean_from_the_stack_with_no_layer": -0.718}, "r2SCAN": {"vacuum_step_hafnia_less_silica_eV": -0.48, "slab_gap_eV": 4.028, "highest_filled_state_shares": {"O": 0.95, "Si": 0.0, "Hf": 0.05, "Ba": 0.0, "Mg": 0.0}, "lowest_empty_state_shares": {"O": 0.49, "Si": 0.0, "Hf": 0.45, "Ba": 0.03, "Mg": 0.03}, "threshold_shift_V": -0.872, "largest_force_left_eV_per_angstrom": 0.098, "dopants": {"Ba": {"effective_coordination_number": 6.09, "oxygen_bond_angstrom": 2.752, "share_of_its_oxygens_on_Si": 0.48, "share_of_its_oxygens_on_Hf": 0.56}, "Mg": {"effective_coordination_number": 3.98, "oxygen_bond_angstrom": 2.015, "share_of_its_oxygens_on_Si": 0.15, "share_of_its_oxygens_on_Hf": 0.85}}, "Si_O_Si_bridges": 45, "oxygens_on_one_Si": 6, "O_O_bonds": 0}, "structure_from_the_learned_potentials": {"cell_angstrom": [10.5, 10.5, 29.0], "elements": "O O O O Si O O Si O Si O Si O O O O O Si Si O O Si Si Si O Si O O O Si O O O Si Si O O O Si O Si O O Si O Si O O Si O O O O O Si O O O O O O Si O Si Si O O O Si O O Si O O Hf O O O O O Hf O Hf Hf O O O Hf Hf O Hf Hf O O Hf Hf O O O O O O O O O Hf O O Hf Hf O O O O O O O Hf O O O Hf Hf Hf O Hf Hf O O O Hf O O O Hf O O O Hf O Hf O Hf O Ba Ba Mg Ba O O O Mg O Mg O O O Ba O Mg", "tags": "1110101011001110101010100111111101010000011100000000000110011100111100011122121222121121222221111111221212212122121121211121112222122112211121221111111111111111", "positions_angstrom": [[2.558, 5.974, 11.72], [7.651, 8.251, 9.788], [9.52, 3.076, 12.048], [5.884, 2.443, 5.618], [0.225, 2.972, 10.952], [0.564, 1.267, 5.534], [6.958, 2.32, 12.134], [8.22, 1.629, 8.419], [8.862, 6.051, 9.456], [3.617, 5.414, 10.621], [4.979, 0.571, 7.384], [3.121, 4.092, 7.801], [6.676, 7.757, 12.256], [0.438, 9.227, 9.937], [1.317, 8.25, 12.216], [8.508, 2.124, 5.379], [9.24, 8.609, 11.864], [9.2, 8.319, 5.996], [1.352, 8.19, 9.116], [8.0, 7.351, 5.39], [5.736, 0.984, 9.989], [5.835, 0.018, 8.637], [7.699, 8.64, 11.392], [1.862, 1.843, 8.896], [3.276, 1.653, 5.75], [4.297, 7.797, 9.166], [8.263, 1.805, 10.012], [3.134, 4.976, 9.154], [0.091, 4.231, 9.948], [1.226, 6.642, 12.486], [7.416, 4.825, 12.976], [0.91, 6.675, 9.445], [7.012, 6.582, 7.667], [10.276, 5.777, 10.162], [3.934, 6.487, 6.288], [2.886, 8.428, 9.678], [9.583, 1.3, 7.615], [5.411, 6.386, 5.594], [4.66, 1.943, 6.568], [0.157, 7.94, 5.346], [6.974, 6.236, 6.066], [0.385, 0.228, 12.204], [3.115, 1.938, 9.92], [8.041, 3.329, 12.917], [1.915, 0.639, 7.804], [9.534, 1.0, 6.012], [1.792, 3.168, 7.933], [2.84, 7.321, 5.429], [8.152, 7.243, 8.627], [7.395, 0.229, 8.23], [2.162, 9.77, 5.543], [4.149, 7.168, 7.73], [7.429, 4.682, 5.747], [3.195, 5.057, 6.513], [1.643, 8.293, 5.926], [3.833, 1.615, 12.441], [4.66, 6.664, 10.303], [9.048, 9.944, 5.745], [7.467, 2.858, 7.66], [10.391, 6.068, 11.757], [4.106, 4.039, 11.349], [7.052, 1.227, 10.97], [4.41, 3.12, 7.658], [1.981, 0.748, 6.159], [3.205, 2.632, 11.412], [0.543, 1.793, 9.859], [5.298, 9.065, 9.112], [1.643, 3.069, 11.816], [7.337, 3.072, 6.052], [9.196, 7.953, 7.599], [1.437, 8.235, 7.523], [0.188, 9.312, 11.584], [2.723, 3.455, 14.771], [4.114, 8.628, 19.908], [2.337, 0.481, 23.226], [0.585, 6.88, 23.65], [4.531, 5.644, 19.341], [2.341, 9.728, 21.641], [7.436, 5.344, 19.165], [5.838, 9.735, 21.638], [9.336, 0.482, 23.224], [5.838, 7.208, 21.839], [10.315, 9.536, 16.899], [5.837, 0.485, 23.222], [4.584, 1.875, 15.961], [9.776, 3.32, 17.788], [5.837, 1.958, 21.832], [6.22, 6.34, 13.751], [7.588, 8.322, 22.122], [7.588, 4.439, 23.595], [5.837, 5.734, 23.226], [0.589, 3.067, 22.124], [4.089, 4.438, 23.598], [0.467, 0.986, 16.79], [7.001, 8.841, 16.398], [9.243, 4.242, 19.483], [6.22, 7.616, 17.945], [3.303, 9.19, 17.531], [0.541, 9.275, 18.806], [8.545, 10.149, 15.99], [0.587, 4.437, 23.595], [9.338, 7.203, 21.829], [2.424, 3.844, 17.68], [7.59, 6.882, 23.648], [7.589, 3.014, 19.977], [7.588, 3.072, 22.121], [2.337, 7.2, 21.835], [5.156, 9.193, 15.651], [4.086, 8.32, 22.125], [2.371, 9.706, 19.317], [7.588, 9.689, 23.596], [0.586, 9.687, 23.592], [7.619, 8.506, 20.075], [2.338, 1.95, 21.834], [4.046, 3.266, 20.035], [6.268, 10.362, 17.842], [4.085, 6.88, 23.654], [4.132, 7.261, 18.199], [9.339, 1.953, 21.834], [9.875, 6.046, 19.031], [5.671, 3.728, 17.552], [2.652, 4.768, 19.588], [4.087, 3.071, 22.123], [1.096, 2.359, 18.095], [4.185, 7.301, 13.793], [8.16, 7.147, 18.838], [2.337, 5.731, 23.227], [5.837, 4.486, 21.64], [4.087, 1.63, 23.65], [4.089, 9.689, 23.599], [4.159, 3.813, 16.186], [7.586, 1.632, 23.647], [9.335, 9.731, 21.638], [3.007, 10.21, 14.417], [5.861, 4.066, 19.47], [9.338, 4.48, 21.637], [0.587, 1.628, 23.653], [2.255, 6.57, 18.885], [3.253, 8.448, 15.297], [2.407, 1.076, 18.915], [9.337, 5.733, 23.221], [8.914, 7.978, 17.218], [0.588, 8.317, 22.121], [2.34, 4.479, 21.642], [4.117, 9.484, 12.11], [0.29, 1.679, 14.144], [3.561, 1.606, 14.332], [0.703, 6.076, 16.635], [7.233, 10.219, 11.558], [1.13, 8.541, 15.866], [7.142, 7.252, 15.132], [3.217, 5.359, 13.921], [0.751, 3.415, 19.913], [4.589, 0.161, 16.894], [3.483, 6.582, 16.434], [1.427, 6.206, 14.0], [5.029, 4.878, 14.705], [7.586, 2.042, 16.661], [8.418, 2.724, 14.349], [6.006, 9.495, 19.595]]}, "structure_after_r2SCAN": {"cell_angstrom": [10.5, 10.5, 29.0], "elements": "O O O O Si O O Si O Si O Si O O O O O Si Si O O Si Si Si O Si O O O Si O O O Si Si O O O Si O Si O O Si O Si O O Si O O O O O Si O O O O O O Si O Si Si O O O Si O O Si O O Hf O O O O O Hf O Hf Hf O O O Hf Hf O Hf Hf O O Hf Hf O O O O O O O O O Hf O O Hf Hf O O O O O O O Hf O O O Hf Hf Hf O Hf Hf O O O Hf O O O Hf O O O Hf O Hf O Hf O Ba Ba Mg Ba O O O Mg O Mg O O O Ba O Mg", "tags": "1110101011001110101010100111111101010000011100000000000110011100111100011122121222121121222221111111221212212122121121211121112222122112211121221111111111111111", "positions_angstrom": [[2.691, 6.023, 11.605], [7.691, 8.294, 9.758], [9.636, 2.954, 12.054], [5.884, 2.443, 5.618], [0.299, 2.964, 10.942], [0.564, 1.267, 5.534], [7.056, 2.262, 12.196], [8.22, 1.629, 8.419], [8.877, 6.082, 9.502], [3.741, 5.386, 10.583], [4.979, 0.571, 7.384], [3.121, 4.092, 7.801], [6.82, 7.721, 12.21], [0.556, 9.196, 9.99], [1.4, 8.153, 12.303], [8.508, 2.124, 5.379], [9.344, 8.59, 11.845], [9.2, 8.319, 5.996], [1.406, 8.146, 9.123], [8.0, 7.351, 5.39], [5.764, 0.959, 10.016], [5.835, 0.018, 8.637], [7.811, 8.644, 11.364], [1.862, 1.843, 8.896], [3.276, 1.653, 5.75], [4.36, 7.763, 9.163], [8.268, 1.822, 10.004], [3.175, 4.967, 9.145], [0.072, 4.207, 9.938], [1.396, 6.529, 12.501], [7.69, 4.774, 12.873], [0.919, 6.64, 9.411], [7.012, 6.582, 7.667], [10.305, 5.764, 10.184], [3.934, 6.487, 6.288], [2.942, 8.349, 9.688], [9.583, 1.3, 7.615], [5.411, 6.386, 5.594], [4.66, 1.943, 6.568], [0.157, 7.94, 5.346], [6.974, 6.236, 6.066], [0.583, 0.148, 12.278], [3.146, 1.939, 9.882], [8.204, 3.244, 12.931], [1.915, 0.639, 7.804], [9.534, 1.0, 6.012], [1.792, 3.168, 7.933], [2.84, 7.321, 5.429], [8.152, 7.243, 8.627], [7.395, 0.229, 8.23], [2.162, 9.77, 5.543], [4.149, 7.168, 7.73], [7.429, 4.682, 5.747], [3.195, 5.057, 6.513], [1.643, 8.293, 5.926], [3.878, 1.572, 12.4], [4.809, 6.609, 10.236], [9.048, 9.944, 5.745], [7.467, 2.858, 7.66], [10.525, 5.996, 11.782], [4.208, 4.003, 11.311], [7.096, 1.212, 10.985], [4.41, 3.12, 7.658], [1.981, 0.748, 6.159], [3.282, 2.612, 11.379], [0.57, 1.764, 9.871], [5.323, 9.055, 9.084], [1.734, 3.094, 11.773], [7.337, 3.072, 6.052], [9.196, 7.953, 7.599], [1.437, 8.235, 7.523], [0.325, 9.244, 11.643], [3.196, 3.365, 14.855], [4.869, 8.463, 19.851], [3.124, 0.283, 23.172], [1.372, 6.681, 23.596], [5.295, 5.465, 19.279], [3.128, 9.529, 21.588], [8.173, 5.163, 19.066], [6.625, 9.537, 21.584], [10.123, 0.284, 23.17], [6.625, 7.01, 21.785], [10.991, 9.403, 16.839], [6.624, 0.286, 23.169], [5.145, 1.729, 15.874], [10.531, 3.248, 17.701], [6.624, 1.76, 21.779], [6.582, 6.282, 13.704], [8.376, 8.123, 22.068], [8.375, 4.241, 23.541], [6.624, 5.536, 23.173], [1.376, 2.869, 22.07], [4.876, 4.24, 23.545], [1.117, 0.862, 16.724], [7.668, 8.7, 16.286], [9.99, 4.106, 19.436], [6.92, 7.464, 17.853], [4.014, 9.05, 17.506], [1.282, 9.139, 18.721], [9.215, 10.023, 15.894], [1.375, 4.239, 23.541], [10.125, 7.005, 21.775], [3.174, 3.698, 17.657], [8.378, 6.683, 23.595], [8.363, 2.835, 19.897], [8.375, 2.873, 22.067], [3.125, 7.002, 21.782], [5.817, 9.104, 15.581], [4.873, 8.121, 22.072], [3.095, 9.569, 19.282], [8.375, 9.491, 23.543], [1.373, 9.489, 23.539], [8.374, 8.317, 20.011], [3.125, 1.752, 21.78], [4.824, 3.069, 19.989], [6.98, 10.221, 17.784], [4.872, 6.682, 23.6], [4.836, 7.096, 18.187], [10.126, 1.755, 21.78], [10.579, 5.918, 18.972], [6.34, 3.529, 17.492], [3.429, 4.576, 19.557], [4.874, 2.872, 22.07], [1.821, 2.224, 18.01], [4.528, 7.177, 13.779], [8.843, 6.987, 18.726], [3.124, 5.532, 23.174], [6.624, 4.288, 21.586], [4.874, 1.432, 23.596], [4.876, 9.49, 23.545], [4.79, 3.653, 16.151], [8.374, 1.434, 23.594], [10.122, 9.533, 21.585], [3.558, 10.089, 14.404], [6.616, 3.886, 19.405], [10.126, 4.282, 21.584], [1.374, 1.43, 23.599], [2.997, 6.389, 18.908], [3.882, 8.368, 15.348], [3.112, 0.928, 18.838], [10.124, 5.535, 23.167], [9.602, 7.84, 17.116], [1.376, 8.118, 22.067], [3.127, 4.281, 21.589], [4.222, 9.388, 12.081], [0.572, 1.706, 14.143], [3.971, 1.508, 14.326], [1.375, 5.916, 16.671], [7.328, 10.208, 11.549], [1.802, 8.388, 15.848], [7.668, 7.121, 15.014], [3.583, 5.279, 14.022], [1.499, 3.232, 19.845], [5.292, 0.046, 16.855], [4.108, 6.478, 16.424], [1.709, 5.968, 13.955], [5.479, 4.791, 14.652], [8.285, 1.868, 16.764], [8.622, 2.688, 14.369], [6.761, 9.325, 19.541]]}, "run_times": ["melt and quench of 2 cells with the learned potential PET-MAD, 64 runs (160 atoms): 2,010 to 4,848 s each on 4 vCPUs (AMD EPYC, Intel Xeon).", "r²SCAN relaxation, 128 runs (160 atoms): 110 to 1,041 s each on 16 vCPUs (AMD EPYC, Intel Xeon).", "HSE06 single point, 4 runs (160 atoms): 398 to 559 s each on 16 vCPUs (AMD EPYC)."]}